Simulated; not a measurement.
{"series": "SiF3I*, on the clean faces of conductors", "what_changes": "the face", "about": "These values are gathered from the members' own records, and the series may have further members that aren't given here. A pair of members is compared in the methods that have both. The methods disagree on it if two put it in opposite orders, each by more than any stated margin, and it's otherwise too close to tell if one is within that margin. Signs are counted likewise. A percentage is null where the mean size is within the margin. Agreement between methods doesn't show that they're right.", "quantities": [{"quantity": "the energy of SiF3I(g) → SiF3I*, in eV", "methods_and_checks": ["Plane-wave PAW DFT. rev-vdW-DF2 made the structures and vibrations, from starts that learned potentials proposed, and r²SCAN+rVV10, optB88-vdW and RPBE are single points on those structures. optB88-vdW is close kin to rev-vdW-DF2, so their agreement shows little, and RPBE has no dispersion, so it binds large fragments too weakly. A star marks what is adsorbed. Each fragment is alone in its cell on a clean face, where a film that grows is crowded and rough. Energies are electronic, with no zero-point energy unless they say so. Against 9 binding energies of H, O and small molecules on Ru, Rh and Ir, derived from measurements, the mean absolute error was 0.33 eV (29% of the mean size) in rev-vdW-DF2, 0.49 (43%) in r²SCAN+rVV10, 0.33 (29%) in optB88-vdW and 0.29 (25%) in RPBE. In rev-vdW-DF2, all of them were too strong. RPBE's error is mostly that of NH₃ and two alkanes, which it binds too weakly or not at all. In rev-vdW-DF2, 7 differences between them of over 0.2 eV (0.61 on average) were 25% off, and 100% had the right sign. So rev-vdW-DF2 missed our pass mark (0.2 eV and 25%, with differences under 50% off and 85% right in sign). Trends between faces are barely tested. No measured case had a halogen, a precursor or a large ligand, or was on Mo or a compound."], "members": [{"member": "C49-TiSi₂(021)", "rev-vdW-DF2": -0.3, "r²SCAN+rVV10": -0.33, "optB88-vdW": -0.4, "RPBE": 0.14}, {"member": "C54-TiSi₂(111)", "rev-vdW-DF2": -0.32, "r²SCAN+rVV10": -0.34, "optB88-vdW": -0.42, "RPBE": 0.16}, {"member": "C54-TiSi₂(131)", "rev-vdW-DF2": -0.88, "r²SCAN+rVV10": -0.95, "optB88-vdW": -0.96, "RPBE": -0.02}, {"member": "CoSi(100)", "rev-vdW-DF2": -0.74, "r²SCAN+rVV10": -0.84, "optB88-vdW": -0.79, "RPBE": -0.04}, {"member": "CoSi₂(110)", "rev-vdW-DF2": -0.5, "r²SCAN+rVV10": -0.57, "optB88-vdW": -0.59, "RPBE": 0.11}, {"member": "CoSi₂(111)", "rev-vdW-DF2": -0.33, "r²SCAN+rVV10": -0.36, "optB88-vdW": -0.42, "RPBE": 0.15}, {"member": "CsCl-type RuSi(110)", "rev-vdW-DF2": -0.52, "r²SCAN+rVV10": -0.61, "optB88-vdW": -0.56, "RPBE": 0.22}, {"member": "HfSi(210)", "rev-vdW-DF2": -0.7, "r²SCAN+rVV10": -0.75, "optB88-vdW": -0.77, "RPBE": -0.07}, {"member": "IrSi(011)", "rev-vdW-DF2": -0.42, "r²SCAN+rVV10": -0.51, "optB88-vdW": -0.51, "RPBE": 0.24}, {"member": "MnP-type RhSi(011)", "rev-vdW-DF2": -0.45, "r²SCAN+rVV10": -0.51, "optB88-vdW": -0.52, "RPBE": 0.21}, {"member": "Mo₃Si(110)", "rev-vdW-DF2": -0.49, "r²SCAN+rVV10": -0.53, "optB88-vdW": -0.55, "RPBE": 0.18}, {"member": "Mo₅Si₃(110)", "rev-vdW-DF2": -0.38, "r²SCAN+rVV10": -0.42, "optB88-vdW": -0.4, "RPBE": 0.49}, {"member": "NbSi₂(10-12)", "rev-vdW-DF2": -0.35, "r²SCAN+rVV10": -0.36, "optB88-vdW": -0.39, "RPBE": 0.28}, {"member": "NiSi(010)", "rev-vdW-DF2": -0.4, "r²SCAN+rVV10": -0.47, "optB88-vdW": -0.47, "RPBE": 0.23}, {"member": "NiSi(111)", "rev-vdW-DF2": -0.4, "r²SCAN+rVV10": -0.44, "optB88-vdW": -0.48, "RPBE": 0.17}, {"member": "NiSi₂(111)", "rev-vdW-DF2": -0.33, "r²SCAN+rVV10": -0.37, "optB88-vdW": -0.43, "RPBE": 0.16}, {"member": "PtSi(011)", "rev-vdW-DF2": -0.34, "r²SCAN+rVV10": -0.4, "optB88-vdW": -0.45, "RPBE": 0.18}, {"member": "TaSi₂(10-12)", "rev-vdW-DF2": -0.34, "r²SCAN+rVV10": -0.37, "optB88-vdW": -0.44, "RPBE": 0.15}, {"member": "ZrSi₂(021)", "rev-vdW-DF2": -0.41, "r²SCAN+rVV10": -0.38, "optB88-vdW": -0.46, "RPBE": 0.21}, {"member": "hexagonal MoSi₂(10-11)", "rev-vdW-DF2": -0.36, "r²SCAN+rVV10": -0.38, "optB88-vdW": -0.44, "RPBE": 0.16}, {"member": "tetragonal MoSi₂(110)", "rev-vdW-DF2": -0.8, "r²SCAN+rVV10": -0.83, "optB88-vdW": -0.84, "RPBE": -0.05}, {"member": "tetragonal MoSi₂(112)", "rev-vdW-DF2": -0.37, "r²SCAN+rVV10": -0.4, "optB88-vdW": -0.46, "RPBE": 0.15}, {"member": "tetragonal WSi₂(112)", "rev-vdW-DF2": -0.38, "r²SCAN+rVV10": -0.4, "optB88-vdW": -0.46, "RPBE": 0.16}, {"member": "δ-Ni₂Si(100)", "rev-vdW-DF2": -0.79, "r²SCAN+rVV10": -0.96, "optB88-vdW": -0.85, "RPBE": -0.1}], "agreement": {"margin": 0.05, "all methods but RPBE": {"on_each_member's_sign": {"agree": 24, "disagree": 0}, "on_each_pair's_order": {"agree": 168, "disagree": 0, "too_close_to_tell": 108}}, "all methods": {"on_each_member's_sign": {"agree": 2, "disagree": 19, "too_close_to_tell": 3}, "on_each_pair's_order": {"agree": 108, "disagree": 38, "too_close_to_tell": 130}}, "r²SCAN+rVV10 against rev-vdW-DF2": {"on_each_member's_sign": {"agree": 24, "disagree": 0}, "on_each_pair's_order": {"agree": 180, "disagree": 0, "too_close_to_tell": 96}, "mean_difference": -0.0492, "mean_absolute_difference_as_percent_of_the_mean_size": 11.0, "mean_absolute_difference_in_changes_between_members_as_percent_of_their_mean_size": 22.4}, "optB88-vdW against rev-vdW-DF2": {"on_each_member's_sign": {"agree": 24, "disagree": 0}, "on_each_pair's_order": {"agree": 171, "disagree": 0, "too_close_to_tell": 105}, "mean_difference": -0.0733, "mean_absolute_difference_as_percent_of_the_mean_size": 15.6, "mean_absolute_difference_in_changes_between_members_as_percent_of_their_mean_size": 15.0}, "RPBE against rev-vdW-DF2": {"on_each_member's_sign": {"agree": 2, "disagree": 19, "too_close_to_tell": 3}, "on_each_pair's_order": {"agree": 110, "disagree": 30, "too_close_to_tell": 136}, "mean_difference": 0.615, "mean_absolute_difference_as_percent_of_the_mean_size": 130.7, "mean_absolute_difference_in_changes_between_members_as_percent_of_their_mean_size": 72.7}}}]}